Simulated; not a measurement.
{"formula": "Cd5MnBr12", "space_group": "C2/m", "property": "band gap", "method": {"name": "HSE06, without phonons or spin–orbit coupling", "program": "dft", "known_error": "We have no test on such magnets, and in our tests on 44 magnetic insulators of 3d metals HSE06 missed the measured gap by 0.7 eV on average."}, "notes": ["Excitations within a partly filled d shell can absorb light far below this gap.", "The remaining notes are on the crystal's structure and ground state.", "r²SCAN+U+rVV10 can choose the wrong magnetic order, or give one to a crystal that really has none."], "caution": "The crystal's structure or ground state is in some doubt; see the notes after the results.", "structure": {"cell": {"a": 6.861, "b": 11.884, "c": 12.763, "beta": 79.69}, "sites": [["Cd", "2a", 0, 0, 0], ["Cd", "4g", 0, 0.3333, 0], ["Cd", "4h", 0, 0.1667, 0.5], ["Mn", "2d", 0, 0.5, 0.5], ["Br", "4i", 0.1341, 0, 0.6227], ["Br", "4i", 0.2913, 0, 0.1255], ["Br", "8j", 0.1216, 0.3375, 0.6227], ["Br", "8j", 0.2084, 0.1668, 0.8745]], "relaxed_in": "r²SCAN+U+rVV10 (U = 1.7 eV on Mn)", "starting_structure": "a calculated one from the Alexandria database"}, "values": {"band_gap_eV": 3.85, "gap_type": null, "least_direct_gap_eV": null, "sizes_of_the_largest_moments_within_atomic_spheres_μB": {"Mn": 4.58}}, "ground_state": {"method": "r²SCAN+U+rVV10", "program": "dft", "energy_above_hull_meV_per_atom": 1, "band_gap_eV": 3.21, "magnetic_order": "antiferromagnetic", "kind_of_order_is_decided_in_this_method": false}, "notes_on_the_results": {"notes": ["Whether the gap is direct is left open, since the calculated cell, of 36 atoms, is nearly 6 copies of a smaller one, whose bands it folds together.", "The remaining notes are on the crystal's structure and ground state.", "The magnetic order is undecided, since the lowest states are too close to rank with confidence."]}, "run_times": {"this_property": ["HSE06 single point with band energies (36 atoms, 9 k-points, bands at 5 k-points, spin-polarised): 2.0 min on 32 vCPUs (Intel Xeon)."]}}